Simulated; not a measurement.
{"formula": "Cs2P", "space_group": "P-1", "property": "relaxed structure and formation energy", "method": {"name": "r²SCAN+rVV10", "program": "dft", "known_error": "On layered crystals in our tests, it missed measured formation enthalpies by 0.08 eV per atom and volumes by 1.9% on average. Its competing phases and elements may have used any of our builds. Put on one zero, their energies agreed within 0.13 meV per atom in nine of ten, but about one magnetic run in fifty ended in another state."}, "notes": ["A learned potential took the relaxation's first steps, and DFT finished it. No distortion of lower symmetry was looked for, except any that an order of spins or orbitals brings, so the crystal may be unstable against one.", "The hull is built from a list of measured and predicted phases of these elements, in the same method. Most of those were relaxed by a learned potential and then loosely by DFT, which in a few left the potential's cell as it was.", "The states at the Fermi level are averaged over about 0.1 eV.", "A label such as Cs1 counts that element's sites, in the structure's order.", "The formation energy is relative to bcc Cs and black P (measured enthalpies usually start from red P or else from white P, which lies higher)."], "caution": "Some of these results are doubtful; see the notes after them.", "values": {"formation_energy_eV_per_atom": -0.365, "energy_above_hull_meV_per_atom": 81, "cohesive_energy_eV_per_atom": 2.07, "band_gap_eV": 0.0, "states_at_fermi_level_per_eV_per_atom": 0.68, "unenhanced_sommerfeld_coefficient_mJ_per_K2_per_mol_of_atoms": 1.61, "density_g_per_cm3": 3.06, "volume_Å3_per_atom": 53.64, "magnetic_order": "ferromagnetic", "kind_of_order_is_decided_in_this_method": false, "net_moment_μB_per_formula_unit": 0.59, "dimensions_of_bonding": 2, "is_polar": false, "nearest_neighbours_Å": {"P–P": 2.19, "Cs–P": 3.46}, "neighbours": {"Cs1": "4 P (2 at 3.46, 1 at 3.77 and 1 at 3.78 Å) and 3 Cs (2 at 3.75 and 1 at 3.79 Å) [CsP₄, all to one side, with angles of 37, 85, 87 and 110°]", "Cs2": "4 P (2 at 3.46, 1 at 3.76 and 1 at 3.77 Å) and 3 Cs (2 at 3.75 and 1 at 3.79 Å) [CsP₄, all to one side, with angles of 37, 85, 87 and 111°]", "P": "1 P at 2.19 Å and 8 Cs at 3.46 to 3.78 Å"}, "lowest_mixture_of_other_formulas": [{"formula": "Cs3P2", "space_group": "C2/c", "share_of_atoms": 0.556, "formation_energy_eV_per_atom": -0.523, "structure_is_by_analogy": true}, {"formula": "Cs3P", "space_group": "P6_3cm", "share_of_atoms": 0.444, "formation_energy_eV_per_atom": -0.35, "structure_is_by_analogy": true}], "energy_above_that_mixture_meV_per_atom": 81}, "structure": {"cell": {"a": 5.938, "b": 5.94, "c": 9.863, "alpha": 86.75, "beta": 108.07, "gamma": 103.28}, "sites": [["Cs", "2i", 0.107, 0.282, 0.2975], ["Cs", "2i", 0.3167, 0.293, 0.7014], ["P", "2i", 0.3516, 0.8517, 0.5]], "relaxed_in": "r²SCAN+rVV10", "before_relaxation": {"source": "a calculated one from the Alexandria database", "space_group": "P-1", "cell": {"a": 5.455, "b": 6.821, "c": 10.161, "alpha": 96.7, "beta": 102.41, "gamma": 99.11}, "sites": [["Cs", "2i", 0.164, 0.3263, 0.3591], ["Cs", "2i", 0.3151, 0.1892, 0.7726], ["P", "2i", 0.3337, 0.8808, 0.476]]}}, "notes_on_the_results": {"notes": ["The crystal's relaxation moved far from the starting structure.", "The strongest bonds, judged by their lengths, form layers, and the shortest contact between those is Cs–Cs at 6.06 Å.", "Another structure of this formula, one built by analogy with a form of Cs₂Sb, in space group Pnma, lies 70 meV per atom below the crystal. That structure has a formation energy of −0.435 eV per atom and 38.4 Å³ per atom, and is listed with 24 atoms in its primitive cell. On its own mesh of k-points, that structure's gap is 0.4 eV in r²SCAN+rVV10 (a full calculation, which looks between those k-points, may find it up to 1 eV narrower, or closed).", "The magnetic order is undecided, since a rougher run with opposed spins, which are slight within the atomic spheres, ended near or below parallel spins and wasn't followed up. DFT often gives a metal weak moments that the real one lacks, so this one's may not be real."]}, "run_times": {"relaxation_and_ground_state": ["The learned potential PET-MAD, first guess at the structure, which DFT may not use (6 atoms): 16 s on 4 vCPUs (AMD EPYC).", "r²SCAN+rVV10 single point, 2 runs (6 atoms): 18 s (108 k-points, light settings) and 25 s (30 k-points, spin-polarised) on 4 vCPUs (Intel Xeon).", "r²SCAN+rVV10 single point, 11 runs (spin-polarised, light settings): from 4 s (6 atoms, 108 k-points) to 36 s (12 atoms, 54 k-points) on 16 vCPUs, summing to 2.5 min.", "r²SCAN+rVV10 relaxation, 5 runs (6 atoms): from 39 s (144 k-points, spin-polarised, 12 steps) to 2.5 min (140 k-points, spin-polarised, 15 steps) on 16 vCPUs, summing to 7.6 min.", "r²SCAN+rVV10 single point with band energies, 2 runs (6 atoms, 336 k-points, bands at 412 k-points, spin-polarised): 1.8 min each on 16 vCPUs (Intel Xeon).", "Together these used 3.7 vCPU-hours."]}}